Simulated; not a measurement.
{"formula": "Bi3Se2S2Cl", "space_group": "C2/m", "property": "refractive index and optical absorption", "method": {"name": "r²SCAN+rVV10 by independent particles, moved to HSE06's gap, without excitons, local fields, phonons or spin–orbit coupling", "program": "dft", "known_error": "In our test on PbTe, whose gap spin–orbit coupling nearly closes, this method falsely made it a solar cell of 28% efficiency."}, "notes": ["If p, d or f levels of Bi form a band edge, spin–orbit coupling mixes them, which can shrink the spread between polarisations.", "The onsets share the error of HSE06's gap. In our tests on 56 compounds of Tl, Pb or Bi, HSE06 without spin–orbit coupling missed the measured gap by 0.5 eV on average, and was usually too wide.", "Coordinates of k are in the reciprocal axes of the conventional cell.", "The remaining notes are on the crystal's structure and ground state.", "The ground state's two gaps alone don't show whether spin–orbit coupling has inverted the bands.", "Without spin–orbit coupling, the gap in r²SCAN+rVV10 of a compound of Pb, Bi or Po can be far wider than the real one, as it is in PbTe and Bi₂Te₃.", "With spin–orbit coupling a gap in r²SCAN+rVV10 is usually too narrow, unless the bands are inverted, so it needn't be nearer the real one than the gap without."], "caution": "Some of these results are doubtful; see the notes after them.", "structure": {"cell": {"a": 12.79, "b": 4.043, "c": 8.71, "beta": 112.96}, "sites": [["Bi", "2a", 0, 0, 0], ["Bi", "4i", 0.2018, 0, 0.7269], ["Se", "4i", 0.1674, 0, 0.3347], ["S", "4i", 0.3638, 0, 0.0505], ["Cl", "2d", 0, 0.5, 0.5]], "relaxed_in": "r²SCAN+rVV10", "starting_structure": "a calculated one, made by putting other elements into a structure from the Materials Project or the Crystallography Open Database and relaxing it with the learned potential PET-OMat"}, "values": {"refractive_index_at_long_wavelengths": 3.63, "electronic_permittivity": 13.1, "refractive_index_at_589_nm": 4.3, "refractive_index_at_589_nm_by_polarisation": {"perpendicular to the ab plane": 3.97, "along a": 4.35, "along b": 4.61}, "birefringence_at_long_wavelengths": 0.199, "birefringence_at_589_nm": 0.641, "abbe_number": null, "onset_of_direct_absorption_at_1_per_μm_eV": 1.46, "onset_above_band_gap_eV": 0.6, "onset_of_direct_absorption_at_10_per_μm_eV": 1.75, "direct_absorption_at_589_nm_per_μm": 14, "efficiency_of_an_ideal_solar_cell_0.5_μm_thick_by_direct_absorption_percent": 16.0}, "ground_state": {"method": "r²SCAN+rVV10", "program": "dft", "energy_above_hull_meV_per_atom": 27, "magnetic_order": "none"}, "notes_on_the_results": {"notes": ["Spin–orbit coupling takes much of HSE06's gap, so this spectrum, which lacks it, may be far from the real one.", "Every transition is moved up by 0.26 eV, which makes the least direct gap 1.40 eV, as in HSE06. The band gap in HSE06 is 0.87 eV, and without phonons nothing is absorbed between the two.", "The transition across r²SCAN+rVV10's least direct gap, at the zone-boundary point k = (1, 0, −0.5), is allowed: its Kane energy 2|p|²/m is 1.47 eV, as a mean over polarisations.", "Some polarisation reaches 1 per μm at 1.42 eV, and at 1.55 eV all of them do, a spread of 0.13 eV. The first polarisation lies at 20° from a and the last along b, 90° apart.", "Up to 8 eV, the mean ε₂, smoothed by 0.1 eV, has a peak of 21 at 3.7 eV.", "Light of 589 nm lies above the direct gap, so the index there is the real part of a complex one, which we haven't tested and which can change fast with the wavelength. The mean index rises by 0.6400 from 656 to 486 nm, for an Abbe number of 5.2, which doesn't count, since the crystal absorbs at or near those wavelengths.", "Sunlight (AM1.5G) offers 52.1 mA/cm² above the band gap of 0.87 eV, of which a film 500 nm thick on a mirror, with no reflection at its front, absorbs 30.8 by direct transitions. With only the radiative loss of a perfect absorber with that gap, a film's efficiency would be 16.0%. With so indirect a gap a real film also absorbs with a phonon's help, as silicon does, and could be far more efficient.", "Spin–orbit coupling, which is left out, narrows the least direct gap by 0.80 eV, and may move the onsets by as much. A solar cell's efficiency could be far from this one.", "The remaining notes are on the crystal's structure and ground state.", "The crystal's relaxation moved far from the starting structure."]}, "run_times": {"this_property": ["HSE06 single point with band energies (8 atoms, 81 k-points, bands at 9 k-points): 32 s on 16 vCPUs (Intel Xeon).", "r²SCAN+rVV10 single point with independent-particle optics (8 atoms, 180 k-points, 86 bands, k·p interpolation between the k-points): 80 s on 4 vCPUs (Intel Xeon).", "r²SCAN+rVV10 single point with independent-particle optics (8 atoms, 180 k-points, 1 k-point for the optics, 13 empty bands): 41 s on 4 vCPUs (Intel Xeon).", "Together these used 17 vCPU-minutes."]}}